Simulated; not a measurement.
{"formula": "Ba3Ho2Cu2PtO10", "space_group": "C2/m", "property": "infrared spectrum", "method": {"name": "r²SCAN, from the harmonic vibrations at Γ and the Born charges, with those charges from Berry phases, and with the electronic permittivity in HSE06", "program": "our DFT code", "known_error": "In our tests of r²SCAN on 200 measured infrared and Raman lines of 41 crystals, half of the frequencies were within 1.6% and nine in ten within 7%, soft ones worst, but no intensity was compared with a measurement; none of those tests used our PAW files with 4f in the core or was on a magnet."}, "notes": ["In our tests HSE06's electronic permittivity was 5% below the measured one in MnO, and 7 to 25% below PBEsol+U's in four oxides.", "By symmetry, the optical modes are 14Ag + 10Bg, seen in Raman spectra alone; and 11Au + 16Bu, seen in infrared spectra alone.", "Only a few kinds of bond are examined in naming a mode's motion, so it may also stretch others.", "The lines are at their harmonic, transverse frequencies. Stability away from Γ wasn't calculated. Intensities are areas, averaged over directions and for a mole of the formula as it's written. A relative one has the largest as 100, and is null where symmetry forbids the line. Brackets give the direction of the field that is absorbed. Only the main shares of the kinetic energy are given.", "The values leave out spin–orbit coupling.", "The remaining notes are on the crystal's structure and ground state.", "Ho is calculated as trivalent, with its 4f electrons held in the core, so their moment and levels are left out. Its PAW file is pslibrary's, regenerated with an added f projector that was set by agreement with VASP.", "The ground state's values with spin–orbit coupling are our DFT code's without it, plus the changes that VASP finds in r²SCAN, since our DFT code can't add it with our PAW files that hold 4f electrons in the core.", "r²SCAN can choose the wrong magnetic order, or give one to a crystal that really has none."], "caution": "The crystal's structure or ground state is in some doubt; see the notes after the results.", "structure": {"cell": {"a": 12.441, "b": 5.807, "c": 7.375, "beta": 105.6}, "sites": [["Ba", "2a", 0, 0, 0], ["Ba", "4i", 0.1525, 0, 0.538], ["Ho", "4i", 0.311, 0, 0.1259], ["Cu", "4i", 0.4101, 0, 0.7995], ["Pt", "2d", 0, 0.5, 0.5], ["O", "4i", 0.333, 0, 0.4508], ["O", "8j", 0.0179, 0.2806, 0.7198], ["O", "8j", 0.1836, 0.2712, 0.1269]], "relaxed_in": "r²SCAN", "starting_structure": "a calculated one from the Materials Project"}, "values": {"infrared_active_lines": 27, "strongest_line_cm-1": 569, "its_intensity_km_per_mol": 1891, "total_intensity_km_per_mol": 10957, "highest_polar_longitudinal_frequency_cm-1": 667, "lines": [{"frequency_cm-1": 67, "symmetry": "Ag", "relative_intensity": null, "raman_active": true, "kinetic_energy": "Ba 99%"}, {"frequency_cm-1": 75, "symmetry": "Bu (⊥ b)", "relative_intensity": 9, "raman_active": false, "kinetic_energy": "Ba 67%, Ho 15%"}, {"frequency_cm-1": 85, "symmetry": "Au (∥ b)", "relative_intensity": 2, "raman_active": false, "kinetic_energy": "Ba 74%"}, {"frequency_cm-1": 92, "symmetry": "Bu (⊥ b)", "relative_intensity": 2, "raman_active": false, "kinetic_energy": "Ba 72%, Ho 18%"}, {"frequency_cm-1": 100, "symmetry": "Bg", "relative_intensity": null, "raman_active": true, "kinetic_energy": "Ba 93%"}, {"frequency_cm-1": 111, "symmetry": "Au (∥ b)", "relative_intensity": 8, "raman_active": false, "kinetic_energy": "Pt 43%, Ho 27%, Ba 16%"}, {"frequency_cm-1": 114, "symmetry": "Ag", "relative_intensity": null, "raman_active": true, "kinetic_energy": "Ho 64%, Cu 32%"}, {"frequency_cm-1": 118, "symmetry": "Bu (⊥ b)", "relative_intensity": 0, "raman_active": false, "kinetic_energy": "Ba 79%"}, {"frequency_cm-1": 126, "symmetry": "Ag", "relative_intensity": null, "raman_active": true, "kinetic_energy": "Ba 67%, Ho 17%"}, {"frequency_cm-1": 130, "symmetry": "Bu (⊥ b)", "relative_intensity": 11, "raman_active": false, "kinetic_energy": "Ba 63%, Pt 16%"}, {"frequency_cm-1": 130, "symmetry": "Au (∥ b)", "relative_intensity": 8, "raman_active": false, "kinetic_energy": "Ba 57%, Ho 21%"}, {"frequency_cm-1": 138, "symmetry": "Bg", "relative_intensity": null, "raman_active": true, "kinetic_energy": "O 49%, Cu 30%, Ho 19%"}, {"frequency_cm-1": 143, "symmetry": "Bg", "relative_intensity": null, "raman_active": true, "kinetic_energy": "O 78%, Cu 20%"}, {"frequency_cm-1": 149, "symmetry": "Bu (⊥ b)", "relative_intensity": 2, "raman_active": false, "kinetic_energy": "Cu 37%, Ba 25%, Pt 23%"}, {"frequency_cm-1": 153, "symmetry": "Ag", "relative_intensity": null, "raman_active": true, "kinetic_energy": "Ho 84%"}, {"frequency_cm-1": 166, "symmetry": "Ag", "relative_intensity": null, "raman_active": true, "kinetic_energy": "Cu 47%, Ho 25%, Ba 23%"}, {"frequency_cm-1": 166, "symmetry": "Bu (⊥ b)", "relative_intensity": 19, "raman_active": false, "kinetic_energy": "Ho 34%, Pt 21%, Cu 19%"}, {"frequency_cm-1": 173, "symmetry": "Bg", "relative_intensity": null, "raman_active": true, "kinetic_energy": "Ho 73%, O 18%"}, {"frequency_cm-1": 180, "symmetry": "Bu (⊥ b)", "relative_intensity": 8, "raman_active": false, "kinetic_energy": "Pt 37%, Cu 25%, Ho 23%"}, {"frequency_cm-1": 187, "symmetry": "Au (∥ b)", "relative_intensity": 13, "raman_active": false, "kinetic_energy": "Cu 47%, O 26%, Ba 19%"}, {"frequency_cm-1": 213, "symmetry": "Bg", "relative_intensity": null, "raman_active": true, "kinetic_energy": "O 94%"}, {"frequency_cm-1": 217, "symmetry": "Ag", "relative_intensity": null, "raman_active": true, "kinetic_energy": "Cu 51%, O 44%"}, {"frequency_cm-1": 241, "symmetry": "Au (∥ b)", "relative_intensity": 0, "raman_active": false, "kinetic_energy": "O 76%, Cu 19%"}, {"frequency_cm-1": 264, "symmetry": "Bu (⊥ b)", "relative_intensity": 2, "raman_active": false, "kinetic_energy": "Cu 53%, O 16%, Pt 15%"}, {"frequency_cm-1": 273, "symmetry": "Au (∥ b)", "relative_intensity": 2, "raman_active": false, "kinetic_energy": "O 97%"}, {"frequency_cm-1": 274, "symmetry": "Bg", "relative_intensity": null, "raman_active": true, "kinetic_energy": "O 76%, Cu 23%"}, {"frequency_cm-1": 276, "symmetry": "Ag", "relative_intensity": null, "raman_active": true, "kinetic_energy": "O 76%, Cu 22%"}, {"frequency_cm-1": 280, "symmetry": "Au (∥ b)", "relative_intensity": 6, "raman_active": false, "kinetic_energy": "O 97%"}, {"frequency_cm-1": 283, "symmetry": "Bg", "relative_intensity": null, "raman_active": true, "kinetic_energy": "O 93%", "motion": "stretches Cu–O"}, {"frequency_cm-1": 303, "symmetry": "Ag", "relative_intensity": null, "raman_active": true, "kinetic_energy": "O 89%"}, {"frequency_cm-1": 305, "symmetry": "Au (∥ b)", "relative_intensity": 20, "raman_active": false, "kinetic_energy": "O 90%"}, {"frequency_cm-1": 307, "symmetry": "Bu (⊥ b)", "relative_intensity": 77, "raman_active": false, "kinetic_energy": "O 85%"}, {"frequency_cm-1": 337, "symmetry": "Au (∥ b)", "relative_intensity": 2, "raman_active": false, "kinetic_energy": "O 98%"}, {"frequency_cm-1": 346, "symmetry": "Bg", "relative_intensity": null, "raman_active": true, "kinetic_energy": "O 95%"}, {"frequency_cm-1": 348, "symmetry": "Bu (⊥ b)", "relative_intensity": 69, "raman_active": false, "kinetic_energy": "O 78%, Cu 21%"}, {"frequency_cm-1": 361, "symmetry": "Ag", "relative_intensity": null, "raman_active": true, "kinetic_energy": "O 88%"}, {"frequency_cm-1": 397, "symmetry": "Bu (⊥ b)", "relative_intensity": 19, "raman_active": false, "kinetic_energy": "O 92%"}, {"frequency_cm-1": 413, "symmetry": "Bu (⊥ b)", "relative_intensity": 30, "raman_active": false, "kinetic_energy": "O 92%"}, {"frequency_cm-1": 433, "symmetry": "Ag", "relative_intensity": null, "raman_active": true, "kinetic_energy": "O 94%", "motion": "stretches Cu–O"}, {"frequency_cm-1": 442, "symmetry": "Ag", "relative_intensity": null, "raman_active": true, "kinetic_energy": "O 99%"}, {"frequency_cm-1": 457, "symmetry": "Bu (⊥ b)", "relative_intensity": 10, "raman_active": false, "kinetic_energy": "O 93%"}, {"frequency_cm-1": 458, "symmetry": "Au (∥ b)", "relative_intensity": 71, "raman_active": false, "kinetic_energy": "O 89%", "motion": "stretches Cu–O"}, {"frequency_cm-1": 506, "symmetry": "Bg", "relative_intensity": null, "raman_active": true, "kinetic_energy": "O 93%", "motion": "stretches Cu–O"}, {"frequency_cm-1": 533, "symmetry": "Au (∥ b)", "relative_intensity": 46, "raman_active": false, "kinetic_energy": "O 88%", "motion": "stretches Pt–O"}, {"frequency_cm-1": 560, "symmetry": "Bu (⊥ b)", "relative_intensity": 43, "raman_active": false, "kinetic_energy": "O 90%", "motion": "stretches Pt–O"}, {"frequency_cm-1": 569, "symmetry": "Bu (⊥ b)", "relative_intensity": 100, "raman_active": false, "kinetic_energy": "O 91%", "motion": "stretches Pt–O"}, {"frequency_cm-1": 579, "symmetry": "Bg", "relative_intensity": null, "raman_active": true, "kinetic_energy": "O 100%", "motion": "stretches Pt–O"}, {"frequency_cm-1": 603, "symmetry": "Ag", "relative_intensity": null, "raman_active": true, "kinetic_energy": "O 97%", "motion": "stretches Cu–O"}, {"frequency_cm-1": 605, "symmetry": "Bu (⊥ b)", "relative_intensity": 0, "raman_active": false, "kinetic_energy": "O 95%", "motion": "stretches Cu–O"}, {"frequency_cm-1": 615, "symmetry": "Ag", "relative_intensity": null, "raman_active": true, "kinetic_energy": "O 100%", "motion": "stretches Pt–O"}, {"frequency_cm-1": 636, "symmetry": "Ag", "relative_intensity": null, "raman_active": true, "kinetic_energy": "O 100%", "motion": "stretches Pt–O"}]}, "ground_state": {"method": "r²SCAN", "program": "our DFT code", "energy_above_hull_meV_per_atom": 0, "magnetic_order_without_4f_moments": "antiferromagnetic"}, "notes_on_the_results": {"notes": ["The Born charges, as means over directions and each element's atoms, are 2.94 for Ba, 3.79 for Ho, 1.62 for Cu, 2.28 for Pt and −2.19 for O. A line's dipole needn't follow from the mean Born charges, since their principal values run from 2.29 to 3.50 for Ba, from 0.77 to 2.63 for Cu, from 1.51 to 3.05 for Pt and from −3.23 to −1.46 for O.", "The remaining notes are on the crystal's structure and ground state.", "Without a U, the gap in r²SCAN of a compound with moments on an open d shell can be several times too narrow."]}, "run_times": {"this_property": ["Our DFT code, r²SCAN finite-difference Γ-point phonons with their ground state (18 atoms, 72 k-points, spin-polarised): 40 min on 16 vCPUs (AMD EPYC).", "Our DFT code, r²SCAN single point with Berry-phase polarisation, 33 runs (18 atoms, 100 k-points, spin-polarised): 21 to 52 s each on 16 vCPUs (AMD EPYC), summing to 18 min.", "Our DFT code, HSE06 single point (18 atoms, 3×3×3 k-mesh, spin-polarised): 3.6 min on 16 vCPUs (AMD EPYC).", "Our DFT code, HSE06 DFPT permittivity and Born charges with their ground state (18 atoms, 3×3×3 k-mesh, spin-polarised): 14 min on 32 vCPUs (AMD EPYC).", "Together these used 24 vCPU-hours."]}}